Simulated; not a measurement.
{"reaction": "Ba(iPrCp)2 → Ba(iPrCp) + iPrCp", "what": "Loss of iPrCp from bis(isopropylcyclopentadienyl)barium as a radical, in the gas", "ligands": {"iPrCp": "isopropylcyclopentadienyl"}, "about": "Each species is calculated as one uncharged molecule in vacuum, in its lowest form found, whatever its form in a real solid, liquid or vapour. Molecules are chosen to fill series, and some have never been made.", "series": ["Loss of iPrCp from M(iPrCp)2 as a radical, in the gas", "Loss of X from BaX2 as a radical, in the gas"], "method": {"program": "The DFT code, in Gaussian basis sets, with all electrons and scalar relativity (X2C).", "structures": "Shapes, conformers and spins were searched with the learned potential OrbMol-v2. The lowest few of each spin were then relaxed in PBE0-D3(BJ), which also gave the harmonic vibrations. That used x2c-TZVPPall on C and H, and the energies' basis on other atoms.", "energies": "Single points on those structures, each with a search for lower electronic states, in x2c-TZVPPall (quadruple zeta from K on) with added diffuse functions, and with no counterpoise correction. Open shells are unrestricted, and so is a singlet where that lowers it. Each species has the spin that is lowest in ωB97M-V, which is the main method. ωB97M(2) is a double hybrid.", "CCSD(T)": "On restricted Hartree–Fock orbitals, in x2c-TZVPPall, plus MP2's change on going to x2c-QZVPPall with added diffuse functions. Hf to Hg instead have cc-pwCVTZ-PP and cc-pwCVQZ-PP, with core potentials. The valence is correlated, with any shells just under it, and the rest is frozen. It isn't extrapolated to a complete basis.", "thermal_terms": "An ideal gas at 1 bar, of rigid rotors with PBE0-D3(BJ)'s unscaled harmonic vibrations. The entropy of modes under about 100 cm⁻¹ is damped by Grimme's formula. Only one conformer counts, so entropies and free energies of floppy molecules are rough. All the methods share these terms, and the spin–orbit shift.", "charges_and_bond_orders": "Intrinsic charges and spin populations come from the DFT code's own form of intrinsic atomic orbitals, and bond orders are Wiberg–Mayer indices in similar orbitals.", "spin_orbit_coupling": "Its shift is that of self-consistent two-component PBE0, in a triple-zeta basis with spin–orbit core potentials on heavy atoms. A light degenerate radical has its first-order lowering instead, and a free F, Cl or Br atom has its hydride's shift plus that lowering (an atom's from the DFT code's built-in PBE atom)."}, "check_against_measurements": "This reaction counts as unchecked, as the check had too few cases like it. On 36 measured main-group bond enthalpies (nearly all to H, halogens or alkyls, and none of them to Ga or In), ωB97M-V is off by a mean of 10 kJ/mol (3.1%), and passes the marks that were set beforehand.", "check_of_the_search": "Of 139 random reactions that were searched again, with 2.5 times the effort and other random starts, 0 of 263 species and 2 of 32 saddles came out over 4 kJ/mol lower. The largest fall in a barrier was 41 kJ/mol (13%). The reaction enthalpies moved by a mean of 0.1 kJ/mol (0.04%). That leaves out 1 whose repeat hadn't ended.", "products_less_reactants": {"enthalpy_at_298_K_kJ_per_mol": {"ωB97M-V": 384.9, "PBE0-D3(BJ)": 360.8, "r²SCAN-D4": 356.8, "ωB97M(2)": 374.2, "CCSD(T)": 370.1}, "agreement": "The 5 values agree on its sign. They span 28 kJ/mol, or 7% of ωB97M-V's.", "its_parts_kJ_per_mol": {"ωB97M-V electronic energy": 392.5, "spin–orbit shift": 0.2, "PBE0-D3(BJ) zero-point energy": -7.7, "heating to 298 K": -0.1}, "PBE0-D3(BJ)_entropy_at_298_K_J_per_mol_K": 210, "ωB97M-V_Gibbs_energy_at_1_bar_kJ_per_mol": {"298 K": 322, "500 K": 277, "700 K": 232}, "D3(BJ)_dispersion's_part_of_PBE0's_value_kJ_per_mol": 22.4}, "the_broken_bond_in_PBE0-D3(BJ)": {"ligand": "iPrCp", "binds": "by 5 of its 5 possible donor atoms", "distances_Å": {"Ba–C": [2.896, 2.914, 2.923, 2.94, 2.955]}, "sum_of_those_bonds'_orders": 0.37, "ligand's_intrinsic_charge_e": -0.96, "ligand's_Bader_charge_e": -0.72, "electronic_energy_to_part_the_unrelaxed_fragments_kJ_per_mol": 390, "their_relaxation_afterwards_kJ_per_mol": {"the rest": -4, "the ligand": -19}}, "ceilings_on_the_rate": {"method": "A rough ceiling, as no path was searched: the equilibrium constant, times the rate at which the two products would rejoin if every collision of hard spheres 5 Å across did so, and at most kT/h. A barrier to rejoining, a change of spin or the need to line up makes the real rate lower, perhaps by powers of ten. It's the forward rate alone, in the high-pressure limit, so a small molecule at a reactor's pressure can be far slower, and a surface far faster. The rates aren't checked against measurements, and an error of 10 kJ/mol changes one 8-fold at 300 °C. The methods share their entropies, whose error can be tenfold too, and isn't in the spread.", "200 °C": {"log10_of_the_rate_per_s": {"ωB97M-V": -21.6, "PBE0-D3(BJ)": -18.9, "r²SCAN-D4": -18.5, "ωB97M(2)": -20.4, "CCSD(T)": -20.0}, "spread_across_methods_in_powers_of_ten": 3.1, "in_ωB97M-V": {"set_by": "the products' parting", "ΔH_kJ_per_mol": 383, "log10_of_the_prefactor_of_exp(−ΔH/RT)_per_s": 20.7}}, "300 °C": {"log10_of_the_rate_per_s": {"ωB97M-V": -14.1, "PBE0-D3(BJ)": -11.9, "r²SCAN-D4": -11.6, "ωB97M(2)": -13.1, "CCSD(T)": -12.8}, "spread_across_methods_in_powers_of_ten": 2.6, "in_ωB97M-V": {"set_by": "the products' parting", "ΔH_kJ_per_mol": 382, "log10_of_the_prefactor_of_exp(−ΔH/RT)_per_s": 20.7}}, "400 °C": {"log10_of_the_rate_per_s": {"ωB97M-V": -8.9, "PBE0-D3(BJ)": -7.0, "r²SCAN-D4": -6.7, "ωB97M(2)": -8.0, "CCSD(T)": -7.7}, "spread_across_methods_in_powers_of_ten": 2.2, "in_ωB97M-V": {"set_by": "the products' parting", "ΔH_kJ_per_mol": 381, "log10_of_the_prefactor_of_exp(−ΔH/RT)_per_s": 20.7}}}, "species": [{"species": "Ba(iPrCp)2", "name": "bis(isopropylcyclopentadienyl)barium", "formula": "C16H22Ba", "spin": "singlet", "starts_relaxed": {"by the learned potential": 32, "by DFT, until clearly higher": 3}, "in_PBE0-D3(BJ)": {"bonds_to_the_centre": [{"ligand": "iPrCp", "count": 2, "binds": "by 5 of its 5 possible donor atoms", "distances_Å": {"Ba–C": [2.896, 2.914, 2.923, 2.94, 2.955]}, "sum_of_those_bonds'_orders": 0.37, "ligand's_intrinsic_charge_e": -0.96}], "angles_degrees": {"iPrCp–Ba–iPrCp": [132]}, "centre's_charge_e": {"intrinsic": 1.91, "Bader": 1.44}, "dipole_moment_D": 4.06, "highest_filled_level_eV": -5.56, "orbital_gap_eV": 4.69, "zero_point_energy_kJ_per_mol": 877.4, "entropy_at_298_K_J_per_mol_K": 591, "strongest_harmonic_infrared_bands_[cm⁻¹,km/mol]": [[761, 258], [832, 54], [3078, 63], [3102, 65], [3112, 110]], "atoms_Å": "Ba 0.000 0.000 0.000; C -1.184 -2.408 -1.200; C -2.268 -1.521 -1.016; C -3.017 -0.817 -2.117; C -4.271 -0.118 -1.616; C -2.122 0.180 -2.855; C -2.494 -1.424 0.373; C -1.558 -2.244 1.038; C -0.751 -2.857 0.063; H -0.790 -2.731 -2.156; H -3.324 -1.575 -2.846; H -4.813 0.346 -2.443; H -4.018 0.671 -0.902; H -4.942 -0.818 -1.118; H -1.208 -0.297 -3.219; H -2.631 0.616 -3.718; H -1.852 1.019 -2.200; H -3.270 -0.842 0.850; H -1.511 -2.413 2.105; H 0.031 -3.581 0.247; C 0.898 2.525 1.217; C 0.027 1.950 2.169; C 0.447 1.353 3.486; C -0.713 1.206 4.457; C 1.142 0.003 3.294; C -1.276 2.018 1.635; C -1.209 2.631 0.366; C 0.137 2.949 0.110; H 1.965 2.666 1.345; H 1.180 2.032 3.936; H -1.458 0.504 4.072; H -1.210 2.162 4.624; H -0.369 0.824 5.421; H 0.439 -0.745 2.906; H 1.524 -0.393 4.238; H 1.993 0.086 2.610; H -2.181 1.685 2.124; H -2.053 2.865 -0.269; H 0.513 3.472 -0.759"}}, {"species": "Ba(iPrCp)", "name": "(isopropylcyclopentadienyl)barium", "formula": "C8H11Ba", "spin": "doublet", "⟨S²⟩_in_ωB97M-V": 0.75, "starts_relaxed": {"by the learned potential": 32, "by DFT, until clearly higher": 3}, "in_PBE0-D3(BJ)": {"bonds_to_the_centre": [{"ligand": "iPrCp", "count": 1, "binds": "by 5 of its 5 possible donor atoms", "distances_Å": {"Ba–C": [2.88, 2.881, 2.882, 2.883, 2.895]}, "sum_of_those_bonds'_orders": 0.43, "ligand's_intrinsic_charge_e": -0.99}], "centre's_charge_e": {"intrinsic": 0.99, "Bader": 0.74}, "centre's_intrinsic_spin_population": 0.97, "dipole_moment_D": 0.95, "highest_filled_level_eV": -3.13, "orbital_gap_eV": 1.72, "zero_point_energy_kJ_per_mol": 438.7, "entropy_at_298_K_J_per_mol_K": 424, "strongest_harmonic_infrared_bands_[cm⁻¹,km/mol]": [[776, 165], [842, 33], [3040, 42], [3099, 63], [3119, 39]], "atoms_Å": "Ba 0.000 0.000 0.000; C -2.128 -0.879 1.730; C -2.606 -1.183 0.437; C -3.810 -0.560 -0.214; C -3.754 -0.606 -1.734; C -5.091 -1.224 0.289; C -1.814 -2.240 -0.059; C -0.864 -2.588 0.924; C -1.060 -1.747 2.033; H -2.544 -0.128 2.390; H -3.848 0.494 0.090; H -4.626 -0.116 -2.170; H -3.741 -1.638 -2.094; H -2.863 -0.108 -2.128; H -5.976 -0.743 -0.135; H -5.158 -1.171 1.377; H -5.106 -2.279 0.006; H -1.933 -2.727 -1.017; H -0.131 -3.379 0.845; H -0.503 -1.772 2.959"}}, {"species": "iPrCp", "name": "isopropylcyclopentadienyl radical", "formula": "C8H11", "smiles": "CC(C)C1=CC=C[CH]1", "spin": "doublet", "⟨S²⟩_in_ωB97M-V": 0.766}], "run_times": ["search over shapes, conformers and spins, with the learned potential OrbMol-v2, 3 runs (19 to 39 atoms): 40 to 415 s each on 4 vCPUs (AMD EPYC, Intel Xeon).", "PBE0-D3(BJ) relaxations and vibrations, in the DFT code (39 atoms): 987 s on 16 vCPUs (AMD EPYC).", "single points in four functionals, with PBE0's charges and bond orders, in the DFT code (39 atoms): 474 s on 16 vCPUs (AMD EPYC).", "PBE0-D3(BJ) relaxations and vibrations, in the DFT code, 2 runs (19 to 20 atoms): 66 to 1,156 s each on 8 vCPUs (AMD EPYC).", "single points in four functionals, with PBE0's charges and bond orders, in the DFT code, 2 runs (19 to 20 atoms): 61 to 691 s each on 8 vCPUs (AMD EPYC).", "PBE0 single points without and with spin–orbit coupling, in the DFT code (39 atoms): 44 s on 16 vCPUs (AMD EPYC).", "CCSD(T) in a triple-zeta basis, and MP2 in a quadruple-zeta one, in the DFT code, 2 runs (20 to 39 atoms): 94 to 178 s each on one H200.", "PBE0 single points without and with spin–orbit coupling, in the DFT code (20 atoms): 211 s on 8 vCPUs (AMD EPYC).", "PBE0 single points without and with spin–orbit coupling, in the DFT code (19 atoms): 45 s on 4 vCPUs (AMD EPYC).", "CCSD(T) in a triple-zeta basis, and MP2 in a quadruple-zeta one, in the DFT code, in which at least one calculation stopped for want of memory (19 atoms): 153 s on 16 vCPUs (AMD EPYC).", "CCSD(T) in a triple-zeta basis, and MP2 in a quadruple-zeta one, in the DFT code (19 atoms): 523 s on 32 vCPUs (AMD EPYC).", "PBE0-D3(BJ) single points of the two unrelaxed fragments, in the DFT code (20 atoms): 25 s on 16 vCPUs (AMD EPYC)."]}